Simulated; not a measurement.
{"formula": "Sr2VS4", "space_group": "P2_1/m", "property": "effective masses", "method": {"name": "r²SCAN+rVV10 without spin–orbit coupling or phonons, as the bare bands' conductivity masses, averaged over each edge's carriers at 300 K", "program": "The DFT code and BoltzTraP2 26.3.1", "known_error": "We have no test on magnets or on bands as narrow as its electrons' and holes', whose masses depend strongly on the functional, and whose real carriers often hop as small polarons."}, "notes": ["A carrier's mass is the harmonic mean over directions.", "The distance to the next band is the least at one k-point, among the states within 0.1 eV of the edge.", "The masses are averaged over magnetic domains.", "The moments are held in their order, which a real crystal may have lost at 300 K. Another order, even of nearly the same energy, can halve or double a heavy mass.", "The remaining notes are on the crystal's structure and ground state.", "Without a U, the gap in r²SCAN+rVV10 of a compound with moments on an open d shell can be several times too narrow.", "r²SCAN+rVV10 can choose the wrong magnetic order, or give one to a crystal that really has none."], "caution": "Some of these results are doubtful; see the notes after them.", "structure": {"cell": {"a": 6.691, "b": 6.59, "c": 8.238, "beta": 108.25}, "sites": [["Sr", "2e", 0.2157, 0.25, 0.0496], ["Sr", "2e", 0.2687, 0.25, 0.5687], ["V", "2e", 0.7677, 0.25, 0.1981], ["S", "2e", 0.5789, 0.25, 0.3739], ["S", "2e", 0.6027, 0.25, 0.923], ["S", "4f", 0.0037, 0.0013, 0.7387]], "relaxed_in": "r²SCAN+rVV10", "starting_structure": "a calculated one from the Alexandria database"}, "values": {"electron_mass_mₑ": 12, "electron_masses_by_direction_mₑ": {"along b": 12, "at 10° from a": 12, "at 10° from the normal to the ab plane": 13}, "electron_density_of_states_mass_mₑ": 11, "effective_density_of_conduction_states_at_300_K_per_cm3": 8.9e+20, "distance_to_the_next_conduction_band_of_its_spin_eV": 0.01, "hole_mass_mₑ": 3.2, "hole_masses_by_direction_mₑ": {"at 4° from the normal to the bc plane": 1.5, "along b": 7.2, "at 4° from c": 7.2}, "hole_density_of_states_mass_mₑ": 4.4, "effective_density_of_valence_states_at_300_K_per_cm3": 2.3e+20, "distance_to_the_next_valence_band_of_its_spin_eV": 0.0}, "ground_state": {"method": "r²SCAN+rVV10", "program": "dft", "energy_above_hull_meV_per_atom": 51, "magnetic_order": "antiferromagnetic"}, "notes_on_the_results": {"notes": ["The gap of these bands, 0.35 eV, is well under HSE06's, 1.88, but HSE06 can overstate the gaps of such compounds, so either may be the nearer.", "The real crystal may be a metal, without these band edges.", "The magnetic cell is twice as large as the crystal's primitive cell. That folds the bands, so the next band can be the same one, brought from another wavevector.", "The remaining notes are on the crystal's structure and ground state.", "In its magnetic order, a distortion strains the crystal by up to 0.5% and shifts atoms by up to 0.04 Å, which is averaged out in the structure that is given."]}, "run_times": {"this_property": ["r²SCAN+rVV10 single point with band energies, 6 runs (28 atoms, 63 k-points, spin-polarised): from 36 s (bands at 2 k-points) to 2.5 min (bands at 320 k-points) on 16 vCPUs (AMD EPYC), summing to 9.6 min.", "BoltzTraP2, band interpolation and Boltzmann transport (28 atoms, 12 bands, 488 irreducible k-points): 8 s on 4 vCPUs (AMD EPYC).", "Together these used 2.6 vCPU-hours."]}}